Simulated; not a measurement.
{"formula": "Tb3Cu3Sb4", "space_group": "I-43d", "property": "point defect", "of": {"defect": "C on Sb's site"}, "method": {"name": "HSE06 supercell at one k-point, with the atoms held where r²SCAN left them after a search in PBEsol, and corrected for its size", "program": "VASP 6.6.1, with our DFT code for the band gap and the permittivities, our DFT code for the step to the valence-band top, and pydefect 0.10.1 for the correction", "known_error": "Only two deep acceptors' levels were checked, which were 0.06 and 0.13 eV deeper than measured. Any check of this hybrid's levels against measurement, here or in the notes, used r²SCAN's step from the supercell's highest filled level to the valence-band top. None was repeated with the hybrid's own step, which is used here. That step is calculated in our DFT code, and is taken to be the same in VASP."}, "notes": ["Only the nearest neighbours are listed, so longer bonds may be left out.", "The remaining notes are on the crystal's structure and ground state.", "Tb is calculated as trivalent, with its 4f electrons held in the core, so their moment and levels are left out. Its PAW file is pslibrary's, regenerated with an added f projector that was set by agreement with VASP.", "With spin–orbit coupling a gap in r²SCAN is usually too narrow, so it needn't be nearer the real one than the gap without.", "The ground state's values with spin–orbit coupling are our DFT code's without it, plus the changes that VASP finds in r²SCAN, since our DFT code can't add it with our PAW files that hold 4f electrons in the core."], "caution": "Some of these results are doubtful; see the notes after them.", "structure": {"cell": {"a": 9.564}, "sites": [["Tb", "12a", 0.375, 0, 0.25], ["Cu", "12b", 0.875, 0, 0.25], ["Sb", "16c", 0.0787, 0.0787, 0.0787]], "relaxed_in": "r²SCAN", "starting_structure": "a calculated one from the Materials Project"}, "values": {"host_band_gap_eV": 0.58, "stable_charges": [0, -1], "further_charges_may_be_stable": true, "transition_levels": [{"charges": "0/-1", "above_valence_band_eV": 0.29, "below_conduction_band_eV": 0.29}]}, "ground_state": {"method": "r²SCAN", "program": "our DFT code", "energy_above_hull_meV_per_atom": 0, "magnetic_order_without_4f_moments": "none"}, "notes_on_the_results": {"notes": ["Charges from +1 to −1 were calculated, in a supercell of 60 atoms whose images lie 9.6 Å apart. There, at one mean-value k-point, away from Γ, VASP relaxed ten defect structures with PBEsol, and then, with r²SCAN, the best at each charge that the defect held. A relaxation stops, often at its first step in the second functional, once it is predicted to gain under 4 meV more in the first or 8 meV in the second, and that gain is counted. One that runs out of steps may have up to 50 meV left. The size correction (after Kumagai and Oba) uses a static permittivity of 27, from our DFT code's perturbation theory with r²SCAN. That functional gives this crystal a direct gap of only 0.46 eV, so the permittivity is a rough one, from a coarse k-mesh that avoids the points of high symmetry.", "VASP then ran HSE06 on three of the defect's structures and on the perfect cell, with the atoms held. Those are the states that were stable in r²SCAN or might become so, and the hybrid hasn't tested any other charge. The valence-band top is the perfect cell's highest level, moved by HSE06's own step from its k-point to the true top, and the gap of 0.6 eV is HSE06's by our DFT code. These values leave out spin–orbit coupling, which narrows the ground state's gap by 0.10 eV. The 4f electrons of Tb are held in the core, so any band edge, level or trapping that they would bring is left out. The step from the perfect cell's highest filled level to the valence-band top is 0.20 eV, by two HSE06 runs in our DFT code on r²SCAN's structures: the perfect supercell at its one k-point, and the crystal's own cell on a k-mesh. Having only one k-point shifts that level, usually downwards through the exact exchange, and counting the step from it cancels that error.", "A charge of +1 isn't counted, since its last carriers may belong to the host, and stay near the defect only in so small a cell. But it may be a real state of the defect.", "As the Fermi level rises through the gap, the defect's charge seems to go from +1 to 0, then −1. (+1/0) isn't settled, and came out 0.21 eV above the valence-band top and 0.36 eV below the conduction-band bottom. (0/−1) lies 0.29 eV above the valence-band top and 0.29 eV below the conduction-band bottom.", "Counting from the valence-band top, the study from r²SCAN's energies, in the same gap, has (0/−1) at 0.35 eV.", "At a charge of −1, it has 3 Cu at 1.95 to 2.19 Å and 3 Tb at 2.49 to 2.67 Å, where Sb had 3 Cu at 2.65 Å and 6 Tb at 3.26 to 3.36 Å (of which 3 Tb are now 4.00 to 4.27 Å away), and lies 0.9 Å off the site, and one Cu atom has moved 1.0 Å towards the defect's site. At a charge of 0, with one unpaired electron and 44% of the atoms' spin on one C, it has 3 Cu at 2.10 to 2.18 Å and 3 Tb at 2.63 to 2.70 Å, where Sb had 3 Cu at 2.65 Å and 6 Tb at 3.26 to 3.36 Å (of which 3 Tb are now 4.11 to 4.16 Å away), and lies 0.9 Å off the site. At a charge of +1, it has 3 Cu at 2.18 to 2.24 Å and 3 Tb at 2.66 to 2.69 Å, where Sb had 3 Cu at 2.65 Å and 6 Tb at 3.26 to 3.36 Å (of which 3 Tb are now 4.37 Å away), and lies 1.2 Å off the site.", "The remaining notes are on the crystal's structure and ground state.", "The ground state's band edges weren't searched for again with spin–orbit coupling, so its gap with that may be too wide.", "Without spin–orbit coupling, a narrow gap in r²SCAN of a compound of Sb, Te, Hg or Tl can be too wide as well as too narrow."]}, "run_times": {"this_property": ["Our DFT code, r²SCAN single point (20 atoms, 3×3×3 k-mesh): 27 s on 4 vCPUs (Intel Xeon).", "Our DFT code, HSE06 single point with band energies (20 atoms, 32 k-points, bands at 1 k-point): 5.8 min on 16 vCPUs (Intel Xeon).", "Our DFT code, r²SCAN single point with band energies (20 atoms, 4×4×4 k-mesh, bands at 4 k-points): 62 s on 4 vCPUs (Intel Xeon).", "Our DFT code, r²SCAN DFPT permittivity and Born charges with their ground state (20 atoms, 3×3×3 k-mesh): 4.4 min on 16 vCPUs (AMD EPYC).", "Our DFT code, r²SCAN DFPT Γ-point phonons with their ground state (20 atoms, 3×3×3 k-mesh): 13 min on 16 vCPUs (AMD EPYC).", "pydefect, finite-size charge corrections, 10 runs: 2 to 3 s each on 4 vCPUs, summing to 22 s.", "Our DFT code, HSE06 single point of the perfect supercell for the step to the valence-band top (60 atoms, 1 k-point): 65 s on 16 vCPUs (Intel Xeon).", "Our DFT code, HSE06 single point with band edges for the step to the valence-band top (20 atoms, 64 k-points): 2.1 min on 16 vCPUs (Intel Xeon).", "Its runs, timed or not, include those on the perfect crystal, and the semilocal search for the defect's structures."]}}